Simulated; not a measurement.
{"formula": "CaFeO3", "space_group": "R-3c", "property": "magnetic moments under pressure", "method": {"name": "r²SCAN+U (U = 2.5 eV on Fe), from cells of slightly less and more volume with the shape and atoms relaxed, at 0 K", "program": "dft", "known_error": "In our tests of r²SCAN on three strongly magnetic metals, the net moment's fall with pressure was within 12% of the measured one in two of them, but three times too small in YFe₂, and in 29 crystals whose d ln m/d ln V was 1 or more, another meta-GGA found no magnetic order in half, and typically differed by a factor of two in the rest."}, "notes": ["The remaining notes are on the crystal's structure and ground state.", "r²SCAN+U can choose the wrong magnetic order, or give one to a crystal that really has none."], "caution": "Some of these results are doubtful; see the notes after them.", "structure": {"cell": {"a": 5.367, "c": 12.894}, "sites": [["Ca", "6a", 0, 0, 0.25], ["Fe", "6b", 0, 0, 0], ["O", "18e", 0.437, 0, 0.25]], "relaxed_in": "r²SCAN+U (U = 2.5 eV on Fe)", "starting_structure": "a calculated one from the Open Quantum Materials Database"}, "values": {"log_moment_slope_with_log_volume": 0.23, "hydrostatic_bulk_modulus_GPa": 172}, "ground_state": {"method": "r²SCAN+U", "program": "dft", "energy_above_hull_meV_per_atom": 9, "magnetic_order": "ferromagnetic"}, "notes_on_the_results": {"notes": ["With 2% less and more volume (steps of 0.02 in ln V), and the shape and atoms relaxed, in the same magnetic order, the pressure changes by +3.60 and −3.29 GPa, which is a bulk modulus of 172 GPa. Each 1% of volume changes a by 0.30% and c by 0.39%.", "The integral of the spin density's size, which is 0.85 μB per atom, changes by −0.45% when squeezed and by +0.47% when stretched, so d ln m/d ln V is 0.23. The net moment doesn't change.", "Its elastic constants didn't settle whether the structure is mechanically stable, and these results are for it with its symmetry kept.", "The remaining notes are on the crystal's structure and ground state.", "The crystal lies 9 meV per atom above another structure of this formula, one from the Materials Project in space group Pnma.", "The Fe ions lie on a symmetry axis and, by a rough count from the net moment, may have their d level partly filled, and no run started from a Jahn–Teller distortion that alternates from ion to ion. So r²SCAN+U could have missed a gap that needs such a distortion, or an order of the orbitals or charges.", "The crystal comes out as a metal with its U, which suits insulators: a U favours moments, and an order of charges or orbitals that would open a gap can be missed."]}, "run_times": {"this_property": ["r²SCAN+U relaxation in a fixed cell, 5 runs (10 atoms, 1,024 k-points, spin-polarised): from 8 s (1 step) to 28 s (3 steps) on 16 vCPUs, summing to 82 s."]}}